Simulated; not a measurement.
{"formula": "La2RuCu3Sn4", "space_group": "P-4m2", "property": "Mössbauer parameters", "of": {"nucleus": "119Sn"}, "method": {"name": "r²SCAN", "program": "dft", "known_error": "In our tests its isomer shifts missed 27 measured ones by 0.12 mm/s on average, and its splittings were typically a quarter off, and too large for tin(II)."}, "notes": ["The parameters are for atoms at rest. Velocities are for the γ ray of 23.87 keV. The splitting has the sign of eQVzz, for the excited level's tabulated quadrupole moment Q of −132 mb (Stone, IAEA, INDC(NDS)-0833, 2021). A site's number counts its element's sites in the structure's order.", "The hyperfine field rests on the calculated magnetic order, leaves out its orbital and dipolar parts, and isn't given as a value. At Sb in Pd₂MnSb it was 15% too large (Phys. Rev. C 13, OSTI 7362589).", "The isomer shift is against CaSnO₃ or SnO₂, from the density at the nucleus by a straight line that is fitted to the measured shifts of 27 sites. How well it ranks similar crystals hasn't been tested.", "Spin–orbit coupling is left out, which can move the gradients at and beside Sn. In our tests it moved some heavy elements' by next to nothing, and Bi's in Bi₂Se₃ by over half.", "The gradients are those of the magnetic state, whose order, uneven filling of the orbitals or slight distortion can give a site a gradient or an asymmetry that the structure's symmetry forbids.", "The remaining notes are on the crystal's structure and ground state.", "The magnetic orders were compared without spin–orbit coupling, which is strong on Ru, and can change which is lowest."], "caution": "The crystal's structure or ground state is in some doubt; see the notes after the results.", "structure": {"cell": {"a": 4.508, "c": 10.668}, "sites": [["La", "2g", 0, 0.5, 0.2423], ["Ru", "1a", 0, 0, 0], ["Cu", "1b", 0.5, 0.5, 0], ["Cu", "2g", 0, 0.5, 0.6316], ["Sn", "1c", 0.5, 0.5, 0.5], ["Sn", "1d", 0, 0, 0.5], ["Sn", "2g", 0, 0.5, 0.8714]], "relaxed_in": "r²SCAN", "starting_structure": "a calculated one from the Alexandria database"}, "values": {"sites": {"Sn1": {"isomer_shift_mm_per_s": 1.92, "quadrupole_splitting_mm_per_s": 1.44, "Vzz_1e21_V_per_m2": -17.4, "asymmetry": 0, "Vzz_axis": "along c", "contact_hyperfine_field_T": null}, "Sn2": {"isomer_shift_mm_per_s": 1.94, "quadrupole_splitting_mm_per_s": 1.39, "Vzz_1e21_V_per_m2": -16.8, "asymmetry": 0, "Vzz_axis": "along c", "contact_hyperfine_field_T": null}, "Sn3": {"isomer_shift_mm_per_s": 1.65, "quadrupole_splitting_mm_per_s": 0.61, "Vzz_1e21_V_per_m2": -7.16, "asymmetry": 0.44, "Vzz_axis": "at right angles to c", "contact_hyperfine_field_T": null}}, "mean_isomer_shift_mm_per_s": 1.79}, "ground_state": {"method": "r²SCAN", "program": "dft", "energy_above_hull_meV_per_atom": 53, "magnetic_order": "antiferromagnetic"}, "notes_on_the_results": {"notes": ["At Sn1 the calculation gives a contact hyperfine field of zero.", "At Sn2 the calculation gives a contact hyperfine field of zero.", "At Sn3 the calculation gives a contact hyperfine field of zero.", "By Löwdin's projections, Sn1's valence shell holds 1.46 s and 2.99 p electrons, of which the p orbital along the axis of Vzz holds 1.18 electrons, and the two across it 0.91 each on average; Sn2's valence shell holds 1.47 s and 2.98 p electrons, of which the p orbital along the axis of Vzz holds 1.17 electrons, and the two across it 0.91 each on average; Sn3's valence shell holds 1.38 s and 3.11 p electrons, of which the p orbital along the axis of Vzz holds 1.01 electrons, and the two across it 1.05 each on average. These counts move charge from anions to cations, so they compare only between sites with like neighbours, and to about 0.03 electron. In our tests such counts followed large changes of a gradient, but not always those of about 10%. In a few test crystals an s electron was worth about +3.6 mm/s of shift, and a p electron −0.4.", "The remaining notes are on the crystal's structure and ground state.", "Only some starts reach its moments, and DFT often gives such a metal moments that the real one lacks, so this one's may not be real."]}, "run_times": {"this_property": ["r²SCAN single point with electric field gradients, 2 runs (20 atoms, spin-polarised): 61 s (243 k-points) and 90 s (400 k-points) on 16 vCPUs (AMD EPYC).", "r²SCAN single point (20 atoms, 243 k-points, spin-polarised): 82 s on 16 vCPUs (AMD EPYC).", "Together these used 62 vCPU-minutes."]}}